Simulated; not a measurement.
{"formula": "SrSnSiO5", "space_group": "C2/c", "property": "surface energy and band edges", "of": {"face": "(1 3 0)", "termination": "2 O, with O at 0.53 Å beneath it as cut"}, "method": {"name": "r²SCAN on a slab, with HSE06 for the band edges that are marked so", "program": "dft", "known_error": "In our tests on ten faces, ionisation energies were on average 0.4 eV off in HSE06 and 0.8 in r²SCAN, and up to 1.1 and 1.7 too low (MgO), and seven faces' affinities 0.3 and 0.4 eV off on average, and up to 0.9 and 1.2; the surface energy is untested."}, "notes": ["The band edges are the crystal's own, and leave out the face's states in the gap.", "The cut parts a slightly buckled plane of atoms, and a face that ends in the whole plane can have very different values.", "The cut breaks 10.6 Sr–O (2.37 to 2.55 Å) and 8.0 Sn–O (2.12 to 2.13 Å) bonds per nm², for the two new faces together.", "The slab is bare and stoichiometric. A learned potential (PET-OMat) chose its cut and starting positions, from which r²SCAN relaxed it, with its middle held. A reconstruction may have been missed.", "The values leave out spin–orbit coupling.", "The remaining notes are on the crystal's structure and ground state.", "The gap in r²SCAN is typically 20 to 30% too narrow, by our tests."], "caution": "Some of these results are doubtful; see the notes after them.", "values": {"surface_energy_J_per_m2": 1.39, "ionisation_energy_eV": 7.08, "electron_affinity_eV": 3.08, "ionisation_energy_hse06_eV": 7.87, "electron_affinity_hse06_eV": 2.8, "gap_at_face_eV": 1.55, "filled_surface_states_above_valence_top_eV": 1.28, "empty_surface_states_below_conduction_bottom_eV": 1.18, "tensile_surface_stress_averaged_over_directions_N_per_m": 1.4, "outer_atoms_move_out_from_slab_middle_A": {"O": {"least": -0.23, "greatest": -0.05}}}, "structure": {"cell": {"a": 6.823, "b": 9.149, "c": 7.228, "beta": 113.55}, "sites": [["Sr", "4e", 0, 0.3383, 0.25], ["Sn", "4a", 0, 0, 0], ["Si", "4e", 0, 0.686, 0.25], ["O", "4e", 0, 0.079, 0.25], ["O", "8f", 0.1, 0.2109, 0.6223], ["O", "8f", 0.1796, 0.4239, 0.9085]], "relaxed_in": "r²SCAN", "starting_structure": "a calculated one from the Alexandria database", "slab": {"atoms": 96, "thickness_A": 16.4, "surface_cell": {"a": 7.23, "b": 10.9, "gamma": 106.7}}}, "ground_state": {"method": "r²SCAN", "program": "dft", "energy_above_hull_meV_per_atom": 7, "magnetic_order": "none"}, "notes_on_the_results": {"notes": ["Relaxing moves Sr atoms by up to 1.0 Å, so the values are of a face that has rearranged, and may no longer end as it was cut.", "The surface stress isn't converged with thickness: a thinner slab gives 1.1 N/m."]}, "run_times": {"this_property": ["The learned potential PET-OMat, first guess at the structure, which DFT may not use (16 atoms): 11 s on 4 vCPUs (AMD EPYC).", "The learned potential PET-OMat, screening and relaxations of candidate slabs, 3 runs (at most 128 atoms): from 2.5 min (1 face) to 14 min (15 faces) on 16 vCPUs (AMD EPYC), summing to 20 min.", "r²SCAN relaxation in a fixed cell, 6 runs (cell with vacuum): from 23 s (64 atoms, 6 k-points, 5 steps) to 1.7 min (144 atoms, 4 k-points, 9 steps) on 16 vCPUs (AMD EPYC), summing to 5.2 min.", "r²SCAN single point, 9 runs (cell with vacuum): from 11 s (64 atoms, 4 k-points) to 58 s (144 atoms, 6 k-points) on 16 vCPUs (AMD EPYC), summing to 3.9 min.", "r²SCAN single point, 3 runs (16 atoms): from 10 s (72 k-points) to 19 s (84 k-points) on 4 vCPUs (AMD EPYC), summing to 42 s.", "r²SCAN single point with band energies, 3 runs (cell with vacuum): from 57 s (96 atoms, 9 k-points, bands at 14 k-points) to 1.8 min (144 atoms, 6 k-points, bands at 12 k-points) on 16 vCPUs (AMD EPYC), summing to 3.8 min.", "r²SCAN single point with band energies, 2 runs (16 atoms, bands at 1 k-point): 6 s (30 k-points) and 6 s (45 k-points) on 4 vCPUs (AMD EPYC).", "HSE06 single point with band energies (16 atoms, 30 k-points, bands at 2 k-points): 13 s on 16 vCPUs (AMD EPYC).", "HSE06 single point, 3 runs (cell with vacuum): from 79 s (96 atoms, 2 k-points) to 1.7 min (64 atoms, 4 k-points) on 16 vCPUs (AMD EPYC), summing to 4.5 min.", "Together these used 10 vCPU-hours.", "These runs were for 3 cuts of its faces together."]}}